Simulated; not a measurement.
{"formula": "Sr3LaMnCrO8", "space_group": "Amm2", "property": "lattice thermal conductivity", "of": {"temperature_K": 300}, "method": {"name": "the phonons' Boltzmann equation with three-phonon, four-phonon and isotope scattering but none by spins, and wave-like tunnelling between branches, on forces from r²SCAN+U", "program": "The DFT code, phono3py 4.13 and FourPhonon 1.3, with our own scripts for the force constants", "known_error": "In our test of r²SCAN near 300 K on 44 crystals that are bonded in three dimensions, it lay typically 13% above single crystals' measured values and 50% above polycrystals', and one in ten was off by a factor of 2. None of those was a metal or a magnet, or held hydrogen."}, "notes": ["The crystal is taken as perfectly ordered, and any mixing of its elements on one kind of site, as in a solid solution, would usually lower the conductivity, and greatly if their masses differ widely.", "The conductivity is a mean over directions, for the perfect lattice as it is at 0 K, whether or not that survives to this temperature.", "The force constants were fitted to the forces in 100 randomly displaced supercells, with Born charges found by perturbation theory with PBEsol+U, on the crystal as relaxed in that, with a U of 2.8 eV on Cr and 3.9 eV on Mn.", "The forces are those of the ferrimagnetic state that was calculated, at 0 K. Heat that the spins carry is left out, and so is their scattering of phonons. That scattering would lower the lattice's part, above all where the spins are disordered. In our test at 300 K, MnF₂, MnO and MnTe, and NiO and Fe₂O₃ with a U, came out at 0.7 to 1.4 times their measured conductivities, but Cr₂O₃ at 3.4 times.", "The strongest bonds set the cubic forces' share, which says little of a loosely held atom.", "The carriers' medians are weighted by the heat that each mode carries, and that of the free path needn't be the product of the other two. These medians follow whichever modes still carry the heat, so more scattering can raise them.", "Branches are counted from the lowest at each wavevector.", "The phonons' mesh has 486 wavevectors, and a listed mode's share of the heat is that of all its equivalent wavevectors together. The modes nearest Γ also stand for the longer waves that the mesh misses, so their shares, and those of the lowest frequencies, depend on the mesh.", "Tunnelling between branches is in the conductivity, and is left out of the shares of the heat and of the medians.", "An element's sites are numbered in the order in which the structure lists them.", "The heat capacity and the diffusivity too are the vibrations' alone.", "Wavevectors q are in the reciprocal axes of the conventional cell.", "The remaining notes are on the crystal's structure and ground state.", "In our tests on oxides, the gap in r²SCAN with a U missed measured ones by 0.5 eV on average, and was about as often too wide as too narrow.", "r²SCAN+U can choose the wrong magnetic order, or give one to a crystal that really has none."], "values": {"conductivity_W_per_m_K": 5.9, "conductivity_by_axis_W_per_m_K": {"a": 6.3, "b": 6.3, "c": 5.2}, "isotopically_pure_conductivity_W_per_m_K": 6.0, "conductivity_in_100_nm_grains_W_per_m_K": 3.8, "conductivity_by_axis_within_one_100_nm_grain_W_per_m_K": {"a": 4.2, "b": 4.2, "c": 3.2}, "frequency_below_which_heat_is_carried_in_100_nm_grains_cm-1": {"50%": 85, "90%": 343}, "percent_of_heat_by_the_lowest_three_branches_in_100_nm_grains": 59, "lattice_thermal_diffusivity_mm2_per_s": 2.3, "isochoric_heat_capacity_MJ_per_m3_K": 2.57, "heat_carriers": {"median_free_path_nm": 55, "median_speed_km_per_s": 3.5, "median_lifetime_ps": 13, "percent_of_heat_capacity_that_carries_half_the_heat": 0.52}, "frequency_below_which_heat_is_carried_cm-1": {"50%": 65, "90%": 247}, "percent_of_heat_by_frequency_cm-1": {"0 to 50": 35, "50 to 100": 37, "100 to 150": 9, "150 to 200": 5, "200 to 250": 4, "250 to 300": 3, "300 to 350": 1, "350 to 400": 2, "over 400": 5}, "percent_of_heat_by_branch": {"1": 26, "2": 26, "3": 21, "4": 1, "5": 2, "6": 1, "7 to 42": 23}, "modes_that_carry_the_most_heat": [{"branch": 2, "at": "q = (0, 0, 1/3)", "equivalent_wavevectors": 2, "frequency_cm-1": 33, "speed_km_per_s": 3.5, "lifetime_ps": 67, "percent_of_heat": 3.2}, {"branch": 3, "at": "q = (1/9, 1/9, 1/3)", "equivalent_wavevectors": 8, "frequency_cm-1": 85, "speed_km_per_s": 5.9, "lifetime_ps": 9.3, "percent_of_heat": 3.2}, {"branch": 3, "at": "q = (1/9, 1/9, 0)", "equivalent_wavevectors": 4, "frequency_cm-1": 65, "speed_km_per_s": 6.3, "lifetime_ps": 16, "percent_of_heat": 3.0}, {"branch": 3, "at": "q = (1/9, 0, 1/3)", "equivalent_wavevectors": 4, "frequency_cm-1": 73, "speed_km_per_s": 6.1, "lifetime_ps": 14, "percent_of_heat": 2.9}, {"branch": 1, "at": "q = (0, 1/9, 1/3)", "equivalent_wavevectors": 4, "frequency_cm-1": 43, "speed_km_per_s": 3.7, "lifetime_ps": 36, "percent_of_heat": 2.8}, {"branch": 2, "at": "q = (1/9, 0, 0)", "equivalent_wavevectors": 2, "frequency_cm-1": 28, "speed_km_per_s": 4.0, "lifetime_ps": 62, "percent_of_heat": 2.7}, {"branch": 3, "at": "q = (1/9, 0, 0)", "equivalent_wavevectors": 2, "frequency_cm-1": 45, "speed_km_per_s": 6.4, "lifetime_ps": 24, "percent_of_heat": 2.6}, {"branch": 1, "at": "q = (0, 1/9, 0)", "equivalent_wavevectors": 2, "frequency_cm-1": 24, "speed_km_per_s": 3.6, "lifetime_ps": 75, "percent_of_heat": 2.6}], "heat_capacity_weighted_anharmonic_linewidth_percent_of_frequency": 2.3, "cubic_forces_at_classical_thermal_displacements_percent_of_harmonic": 13, "four_phonon_percent_of_heat_carrying_phonons_scattering": 9, "tunnelling_percent_of_conductivity": 6}, "structure": {"cell": {"a": 5.405, "b": 5.415, "c": 12.484}, "sites": [["Sr", "2a", 0, 0, 0], ["Sr", "2a", 0, 0, 0.2856], ["Sr", "2b", 0.5, 0, 0.4975], ["La", "2b", 0.5, 0, 0.7831], ["Mn", "2a", 0, 0, 0.6396], ["Cr", "2b", 0.5, 0, 0.1398], ["O", "2a", 0, 0, 0.4859], ["O", "2a", 0, 0, 0.8005], ["O", "2b", 0.5, 0, 0.3014], ["O", "2b", 0.5, 0, 0.9735], ["O", "8f", 0.2476, 0.2423, 0.6437]], "relaxed_in": "r²SCAN+U (U = 1.7 eV on Mn and 1 eV on Cr)", "starting_structure": "a calculated one from the Materials Project"}, "ground_state": {"method": "r²SCAN+U", "program": "dft", "energy_above_hull_meV_per_atom": 0, "magnetic_order": "ferrimagnetic"}, "notes_on_the_results": {"notes": ["The conductivity would be 10% higher without four-phonon scattering, and 1% lower in the relaxation-time approximation.", "Our own correction for the longest sound waves, which phono3py's mesh samples poorly, gives 17% of the conductivity.", "The grains' walls are taken to scatter every phonon. The conductivity in grains includes 0.39 W/(m K) of tunnelling, which was calculated again with the walls' scattering added to the modes' widths. The values by axis within one grain include tunnelling.", "Tunnelling isn't calculated again for the mean values without four-phonon scattering and with one isotope of each element, but is held at 0.39 W/(m K).", "By the fitted force constants, the lowest optical mode at Γ is 96 cm⁻¹, moving the atoms mostly along b, with 62% of its kinetic energy on La, 23% on O (15% on O3) and 13% on Sr; and the lowest mode of the waves that double the cell, at the zone-boundary point q = (0, 0, 1), is 75 cm⁻¹, moving the atoms mostly along b, with 50% of its kinetic energy on La, 23% on Sr (13% on Sr2) and 15% on O (10% on O5). A mode can be low because its atoms are heavy, so these shares needn't show which atom is held most loosely.", "A separate calculation of its harmonic spectrum, by frozen waves, found no imaginary mode at its own wavevectors."]}, "run_times": {"this_property": ["Drawing of randomly displaced supercells: 2 s on 4 vCPUs (Intel Xeon).", "r²SCAN+U single point, 104 runs (spin-polarised): from 13 s (42 atoms, 12 k-points) to 83 s (70 atoms, 18 k-points) on 16 vCPUs (AMD EPYC), summing to 51 min.", "PBEsol+U single point, 2 runs (14 atoms, spin-polarised): 19 s (75 k-points) and 36 s (200 k-points) on 4 vCPUs (AMD EPYC).", "PBEsol+U relaxation (14 atoms, 75 k-points, spin-polarised, 6 steps): 12 s on 16 vCPUs (AMD EPYC).", "PBEsol+U single point with band energies (14 atoms, 200 k-points, bands at 64 k-points, spin-polarised): 21 s on 16 vCPUs (AMD EPYC).", "PBEsol+U single point with band energies (14 atoms, 200 k-points, bands at 9 k-points, spin-polarised): 32 s on 4 vCPUs (AMD EPYC).", "PBEsol+U DFPT permittivity and Born charges with their ground state (14 atoms, 96 k-points, further k-points of its own for the field's response, spin-polarised): 38 s on 16 vCPUs (AMD EPYC).", "phono3py and FourPhonon, phonon Boltzmann transport with three-phonon scattering and randomly sampled four-phonon processes, after a fit of force constants to given forces (14 atoms, 486 three-phonon q-points): 3.7 min on 16 vCPUs (AMD EPYC).", "Together these used 15 vCPU-hours."]}}